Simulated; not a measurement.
{"material": "amorphous Sc₂O₃ on GaN", "family": "amorphous insulators on GaN and silicon carbide", "design": {"channel": "GaN", "host": "Sc", "guest": null, "share": 0.3, "nitrogen": 0}, "what": "one cell of amorphous Sc₂O₃", "formula": "Sc42O63", "method": "Quenched from the melt with the learned potential PET-MAD, which also gave the vibrations, and relaxed with its cell in r²SCAN (our DFT code). The gap with vibrations is from one snapshot, so its difference from the gap at rest is noisy. A gap is at Γ. It passes over one filled level for every 20 anions, and up to as many empty ones that are spread over fewer than ten atoms. The number of empty levels that are passed over is 0 in r²SCAN, 0 in HSE06, and in dielectric-dependent PBE0 0 at rest and 1 in the snapshot. So those four gaps may not all end on the same level. With no empty level passed over in each, and the same filled ones, the gaps would be 4.31, 5.50, 6.11 and 5.84 eV. Our DFT code is version 0.2.0, and VASP is version 6.6.1, in our patched build r10. PET-MAD gives forces in two ways, as the gradient of its energy and by a quicker direct prediction, which needn't agree with it. This cell was quenched with the gradient, and the glasses in the method's own check against measurements with the direct forces. The optical permittivity is from r²SCAN in VASP.", "check_against_measurements": {"summary": "Barriers for holes were compared with 18 photoemission values from three groups, mostly of simple oxides on GaN. A change of insulator within one group's values was 0.63 eV off, against 1.03 eV for predicting no change, but among the metal oxides alone it was hardly better than predicting no change. Barriers for electrons failed the same check (1.6 eV off, no better than no change), and oxynitrides, the interface's own dipole and the other properties are unchecked.", "properties": {"barrier for holes": {"bar": "missed, with an error in a change of 0.63 eV, where 0.5 was allowed and predicting no change gives 1.03", "least_change_taken_as_resolved": "0.65 eV"}}, "failed": {"barrier for electrons": "an error in a change of 1.63 eV, against a bar of 0.50 and 1.60 for predicting no change"}}, "known_limit": "Against 12 measured cases on GaN and SiC, ten of this method's conduction edges were within about 0.8 eV, as often high as low. MgO's was about 3 eV too low, and that of an oxide of Al and Ti 1.5 eV too high. So a change in the barrier for electrons between insulators was no better than predicting none.", "caveats": ["By our own rule, a cell is partly crystallised if its cations' strongest Bragg peak is over half a perfect crystal's. Glassy ones have 0.15 to 0.4 of it, and some lie between.", "The hybrid's gaps of these glasses can miss those of real films by about 2 eV either way. Silica's is 9.9 eV against a measured 8.9 (Afanas'ev and Stesmans, 2000), and MgO's barriers on GaN are 2.3 eV for holes and 0.1 for electrons, against a measured 1.2 and 2.8 (Supardan and colleagues, 2019)."], "quench_ps": 14.4, "partly_crystallised": false, "density_g_cm3": 3.746, "optical_permittivity_zz": 4.265, "gap_ev": {"r2scan": 4.311, "hse06": 5.501, "dielectric_dependent_pbe0": 6.109, "dielectric_dependent_pbe0_with_vibrations": 6.014}, "cations": {"Sc": {"anions_around": 5.905, "median_bond_angstrom": 2.106}}, "largest_force_left_ev_angstrom": 0.042, "structure_from_learned_potential": {"lattice_angstrom": [[10.876, 0.0, 0.0], [0.0, 10.876, 0.0], [0.0, 0.0, 10.876]], "sites_fractional": [["O", 0.9027, 0.2055, 0.3598], ["Sc", 0.9484, 0.5851, 0.1208], ["Sc", 0.513, 0.814, 0.695], ["Sc", 0.4048, 0.9484, 0.1016], ["Sc", 0.2471, 0.9078, 0.7954], ["Sc", 0.3633, 0.5189, 0.1764], ["O", 0.1327, 0.5514, 0.7398], ["O", 0.3543, 0.7545, 0.7838], ["O", 0.5456, 0.7749, 0.0531], ["O", 0.4098, 0.9722, 0.6963], ["O", 0.9471, 0.7249, 0.467], ["O", 0.9992, 0.001, 0.9137], ["Sc", 0.8488, 0.0186, 0.8041], ["Sc", 0.5372, 0.2128, 0.2367], ["O", 0.3688, 0.9827, 0.4423], ["Sc", 0.4833, 0.3814, 0.9384], ["Sc", 0.9283, 0.0839, 0.5077], ["Sc", 0.8356, 0.5661, 0.4271], ["Sc", 0.7371, 0.265, 0.7363], ["Sc", 0.0231, 0.3409, 0.4019], ["O", 0.0703, 0.9708, 0.4295], ["O", 0.3854, 0.2911, 0.8154], ["O", 0.4545, 0.624, 0.3089], ["O", 0.5549, 0.1845, 0.6757], ["O", 0.1159, 0.3261, 0.8129], ["Sc", 0.6857, 0.4379, 0.1334], ["Sc", 0.4271, 0.1144, 0.8109], ["O", 0.6876, 0.5559, 0.3172], ["O", 0.7585, 0.9113, 0.9346], ["Sc", 0.8789, 0.2234, 0.177], ["O", 0.6142, 0.4082, 0.7932], ["O", 0.7631, 0.6101, 0.083], ["Sc", 0.295, 0.6225, 0.6542], ["O", 0.2369, 0.0909, 0.8597], ["O", 0.0404, 0.5067, 0.9744], ["Sc", 0.2989, 0.3693, 0.4297], ["O", 0.9916, 0.7418, 0.0124], ["Sc", 0.6929, 0.9693, 0.2852], ["Sc", 0.6464, 0.0747, 0.0091], ["O", 0.058, 0.7042, 0.2404], ["O", 0.8342, 0.6774, 0.8083], ["O", 0.8077, 0.831, 0.2037], ["O", 0.2186, 0.4854, 0.2853], ["Sc", 0.1454, 0.0535, 0.027], ["Sc", 0.4706, 0.3478, 0.6586], ["O", 0.3087, 0.3814, 0.0442], ["O", 0.3156, 0.8305, 0.2232], ["O", 0.7141, 0.6454, 0.5605], ["O", 0.0586, 0.2209, 0.574], ["Sc", 0.2332, 0.269, 0.1734], ["Sc", 0.7237, 0.5527, 0.7287], ["O", 0.8679, 0.4266, 0.771], ["O", 0.1069, 0.7915, 0.7509], ["O", 0.8828, 0.4147, 0.5169], ["Sc", 0.6138, 0.6986, 0.2129], ["Sc", 0.0292, 0.4077, 0.6603], ["O", 0.525, 0.5225, 0.0652], ["Sc", 0.1766, 0.7771, 0.1124], ["Sc", 0.5113, 0.0624, 0.5437], ["O", 0.7889, 0.174, 0.5853], ["O", 0.4878, 0.0105, 0.944], ["O", 0.5801, 0.267, 0.0542], ["Sc", 0.5478, 0.5682, 0.4676], ["O", 0.2522, 0.8925, 0.9891], ["O", 0.9081, 0.9353, 0.6428], ["O", 0.2787, 0.6301, 0.0423], ["O", 0.3774, 0.524, 0.8271], ["O", 0.5821, 0.8316, 0.3373], ["O", 0.4055, 0.3364, 0.274], ["O", 0.3865, 0.4851, 0.5523], ["Sc", 0.2244, 0.0914, 0.4793], ["Sc", 0.7813, 0.8318, 0.5503], ["Sc", 0.1194, 0.6052, 0.3843], ["Sc", 0.4296, 0.6691, 0.9344], ["O", 0.0573, 0.2265, 0.0867], ["O", 0.2976, 0.1073, 0.1305], ["O", 0.9223, 0.1929, 0.7978], ["O", 0.166, 0.0034, 0.6432], ["O", 0.0564, 0.9411, 0.1597], ["O", 0.8, 0.0694, 0.1319], ["O", 0.7029, 0.3051, 0.2601], ["O", 0.9589, 0.4926, 0.2971], ["O", 0.1769, 0.2384, 0.3523], ["Sc", 0.0993, 0.1495, 0.7499], ["Sc", 0.7282, 0.2791, 0.4476], ["Sc", 0.392, 0.8056, 0.3895], ["Sc", 0.7105, 0.7349, 0.9473], ["O", 0.2128, 0.7234, 0.4999], ["O", 0.456, 0.7138, 0.5548], ["O", 0.3541, 0.2243, 0.5379], ["O", 0.1311, 0.4562, 0.5067], ["O", 0.8261, 0.95, 0.4137], ["O", 0.7083, 0.1341, 0.8536], ["Sc", 0.9691, 0.86, 0.3128], ["Sc", 0.0126, 0.6636, 0.8444], ["O", 0.6196, 0.4029, 0.5369], ["O", 0.5543, 0.0369, 0.1751], ["Sc", 0.0787, 0.8453, 0.5782], ["Sc", 0.2182, 0.46, 0.8992], ["Sc", 0.9053, 0.9114, 0.0556], ["Sc", 0.9586, 0.3396, 0.923], ["O", 0.8425, 0.3683, 0.0644], ["O", 0.5937, 0.6831, 0.8147], ["O", 0.6101, 0.1298, 0.3962], ["O", 0.6352, 0.9201, 0.606]]}, "structure_after_r2scan": {"lattice_angstrom": [[10.769, 0.199, 0.173], [0.199, 10.937, -0.172], [0.173, -0.172, 10.909]], "sites_fractional": [["O", 0.9056, 0.2094, 0.3584], ["Sc", 0.9548, 0.5984, 0.1189], ["Sc", 0.5194, 0.8149, 0.693], ["Sc", 0.4074, 0.9487, 0.1033], ["Sc", 0.2497, 0.9093, 0.7986], ["Sc", 0.3567, 0.5196, 0.1779], ["O", 0.1371, 0.5339, 0.7355], ["O", 0.3643, 0.7585, 0.7895], ["O", 0.5454, 0.7712, 0.0492], ["O", 0.4114, 0.9744, 0.7009], ["O", 0.9482, 0.725, 0.461], ["O", 0.0077, 0.9989, 0.9091], ["Sc", 0.8489, 0.012, 0.8078], ["Sc", 0.5426, 0.212, 0.2414], ["O", 0.3699, 0.9875, 0.4481], ["Sc", 0.4906, 0.3734, 0.953], ["Sc", 0.9274, 0.0896, 0.5014], ["Sc", 0.8301, 0.5725, 0.423], ["Sc", 0.7279, 0.2573, 0.7433], ["Sc", 0.0222, 0.352, 0.3798], ["O", 0.075, 0.9721, 0.4311], ["O", 0.3762, 0.298, 0.828], ["O", 0.444, 0.6267, 0.3105], ["O", 0.5471, 0.195, 0.6771], ["O", 0.1085, 0.316, 0.8081], ["Sc", 0.6913, 0.443, 0.1438], ["Sc", 0.427, 0.1168, 0.8164], ["O", 0.6805, 0.5572, 0.3172], ["O", 0.7642, 0.9044, 0.9358], ["Sc", 0.8775, 0.2182, 0.1748], ["O", 0.612, 0.407, 0.8044], ["O", 0.7656, 0.611, 0.0841], ["Sc", 0.2875, 0.6328, 0.6643], ["O", 0.2363, 0.0936, 0.8635], ["O", 0.0399, 0.5051, 0.9698], ["Sc", 0.2971, 0.3682, 0.4342], ["O", 0.002, 0.7432, 0.0074], ["Sc", 0.6931, 0.9643, 0.2846], ["Sc", 0.6449, 0.0692, 0.0085], ["O", 0.0681, 0.7052, 0.2377], ["O", 0.8422, 0.6646, 0.8044], ["O", 0.8216, 0.832, 0.2021], ["O", 0.2072, 0.4731, 0.2808], ["Sc", 0.1478, 0.0579, 0.0332], ["Sc", 0.4625, 0.3633, 0.6712], ["O", 0.311, 0.3845, 0.0468], ["O", 0.3169, 0.837, 0.2244], ["O", 0.7117, 0.655, 0.5603], ["O", 0.058, 0.2109, 0.5808], ["Sc", 0.2351, 0.2734, 0.1765], ["Sc", 0.7212, 0.5463, 0.7194], ["O", 0.8636, 0.4179, 0.7611], ["O", 0.1285, 0.7727, 0.7379], ["O", 0.8799, 0.419, 0.5046], ["Sc", 0.5981, 0.6942, 0.2097], ["Sc", 0.0277, 0.3946, 0.6506], ["O", 0.5285, 0.518, 0.0722], ["Sc", 0.184, 0.7819, 0.111], ["Sc", 0.51, 0.0676, 0.5454], ["O", 0.7877, 0.1843, 0.5836], ["O", 0.4864, 0.0099, 0.9455], ["O", 0.5817, 0.256, 0.0568], ["Sc", 0.5394, 0.5729, 0.469], ["O", 0.257, 0.8952, 0.99], ["O", 0.9096, 0.9356, 0.6423], ["O", 0.2877, 0.6333, 0.0468], ["O", 0.3763, 0.5247, 0.8126], ["O", 0.5798, 0.8306, 0.3326], ["O", 0.4087, 0.3388, 0.2773], ["O", 0.3804, 0.4903, 0.5511], ["Sc", 0.2204, 0.099, 0.4848], ["Sc", 0.7862, 0.8354, 0.547], ["Sc", 0.1155, 0.6087, 0.3849], ["Sc", 0.4335, 0.6646, 0.9293], ["O", 0.0617, 0.2266, 0.1025], ["O", 0.2995, 0.1089, 0.1307], ["O", 0.9085, 0.1882, 0.8109], ["O", 0.1675, 0.9973, 0.6485], ["O", 0.0571, 0.9445, 0.1595], ["O", 0.7991, 0.0667, 0.1299], ["O", 0.7032, 0.3074, 0.264], ["O", 0.9525, 0.5014, 0.2865], ["O", 0.1802, 0.2375, 0.356], ["Sc", 0.09, 0.139, 0.7591], ["Sc", 0.7285, 0.2886, 0.4509], ["Sc", 0.3822, 0.8096, 0.3921], ["Sc", 0.7161, 0.7292, 0.9451], ["O", 0.2134, 0.7251, 0.4891], ["O", 0.4515, 0.7201, 0.5558], ["O", 0.3481, 0.2301, 0.5444], ["O", 0.1214, 0.4545, 0.4991], ["O", 0.8269, 0.9535, 0.4129], ["O", 0.6916, 0.1158, 0.8428], ["Sc", 0.9753, 0.8635, 0.3111], ["Sc", 0.0214, 0.6561, 0.8401], ["O", 0.6216, 0.4188, 0.5546], ["O", 0.5554, 0.0337, 0.1772], ["Sc", 0.0836, 0.8498, 0.5773], ["Sc", 0.2268, 0.4356, 0.8843], ["Sc", 0.9108, 0.911, 0.0541], ["Sc", 0.9476, 0.3497, 0.914], ["O", 0.8356, 0.3559, 0.0608], ["O", 0.5997, 0.6793, 0.8117], ["O", 0.6126, 0.1337, 0.3984], ["O", 0.6346, 0.9247, 0.6019]]}, "run_times": ["r²SCAN and HSE06 on the channel's crystal in our DFT code (4 atoms): 11 s on 16 vCPUs (Intel Xeon).", "melt and quench of the insulator on the channel with PET-MAD, 10 runs (287 atoms): 556 to 1,922 s each on 16 vCPUs (AMD EPYC, Intel Xeon).", "r²SCAN relaxation of the stack in our DFT code, 10 runs (377 atoms): 369 to 1,506 s each on 16 vCPUs (AMD EPYC, Intel Xeon).", "melt, quench and vibrations of the glass with PET-MAD, on its energy's gradient, 6 runs (105 atoms): 5,042 to 5,521 s each on 4 vCPUs (AMD EPYC).", "r²SCAN relaxation of the glass in our DFT code, 6 runs (105 atoms): 100 to 505 s each on 16 vCPUs (AMD EPYC, Intel Xeon).", "levels of the glass in our DFT code, once with HSE06 and twice with dielectric-dependent PBE0, 6 runs (105 atoms): 187 to 273 s each on 16 vCPUs (AMD EPYC)."]}